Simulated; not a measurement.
{"formula": "LaSbS2Br2", "space_group": "P2_1/c", "property": "relaxed structure and ground state", "method": {"name": "r²SCAN", "program": "VASP 6.6.1", "in_general": "The crystal is relaxed with density functional theory in VASP, a plane-wave PAW code, using r²SCAN, a meta-GGA functional, with spin. DFT starts from a learned potential's guess (PET-MAD or PET-OMat) where that lies near the starting structure, and from the starting structure too where the guess goes far. A few collinear magnetic orders are tried wherever a moment survives, and the relaxation keeps the starting symmetry unless such an order lowers it. All this is at 0 K, for perfectly ordered crystals, without zero-point energy, spin–orbit coupling, a Hubbard U or long-range dispersion forces. VASP gives the energies, forces and stresses, and our own optimiser moves the atoms and the cell, with the stress corrected for the finite cutoff."}, "structure": {"cell": {"a": 8.796, "b": 9.32, "c": 17.847, "beta": 103.9}, "sites": [["La", "4e", 0.1142, 0.137, 0.237], ["La", "4e", 0.3778, 0.6326, 0.2551], ["Sb", "4e", 0.225, 0.6611, 0.9417], ["Sb", "4e", 0.2279, 0.0424, 0.9487], ["S", "4e", 0.0251, 0.6502, 0.4445], ["S", "4e", 0.1606, 0.6643, 0.8025], ["S", "4e", 0.1623, 0.0617, 0.8092], ["S", "4e", 0.4248, 0.6489, 0.4453], ["Br", "4e", 0.0573, 0.6286, 0.1309], ["Br", "4e", 0.339, 0.5565, 0.6615], ["Br", "4e", 0.3437, 0.1729, 0.6682], ["Br", "4e", 0.421, 0.1307, 0.3646]], "relaxed_in": "r²SCAN", "starting_structure": "a measured one from the Crystallography Open Database", "before_relaxation": {"space_group": "P2_1/c", "cell": {"a": 8.785, "b": 9.236, "c": 17.372, "beta": 104.09}, "sites": [["La", "4e", 0.1139, 0.1351, 0.2366], ["La", "4e", 0.3776, 0.6301, 0.2555], ["Sb", "4e", 0.2269, 0.6602, 0.946], ["Sb", "4e", 0.2304, 0.0446, 0.9536], ["S", "4e", 0.027, 0.6493, 0.4481], ["S", "4e", 0.1606, 0.666, 0.804], ["S", "4e", 0.1632, 0.0655, 0.8117], ["S", "4e", 0.4266, 0.6484, 0.448], ["Br", "4e", 0.0549, 0.6247, 0.1274], ["Br", "4e", 0.3385, 0.5607, 0.6593], ["Br", "4e", 0.3421, 0.1756, 0.6652], ["Br", "4e", 0.4224, 0.1276, 0.3679]]}}, "values": {"volume_Å3_per_atom": 29.59, "density_g_per_cm3": 4.53, "formation_energy_eV_per_atom": -1.528, "cohesive_energy_eV_per_atom": 4.02, "band_gap_eV": 2.51, "least_direct_gap_eV": 2.55, "magnetic_order": "none"}, "measured": ["Measured at an unlisted temperature: a = 8.785 Å, b = 9.236 Å, c = 17.372 Å and β = 104.09° (Gout et al., Journal of Solid State Chemistry 158, 218, 2001; COD 1526152). The relaxed volume is 3.9% larger. In the measured cell, the relaxed fractional coordinates put every atom within 0.09 Å of its measured place."], "notes_on_the_results": {"notes": ["Relaxed LaSbS₂Br₂: space group P2_1/c, 48 atoms in the primitive cell, 29.59 Å³ per atom, 4.53 g/cm³", "Neighbours: La1 has 5 S at 2.99 to 3.18 Å and 4 Br at 3.08 to 3.20 Å. La2 has 3 S (2 at 2.95 and 1 at 3.32 Å) and 6 Br at 3.08 to 3.32 Å [LaS₃Br₆ tricapped trigonal prism]. Sb1 has 3 S (1 at 2.41, 1 at 2.49 and 1 at 2.50 Å) [SbS₃ trigonal pyramid]. Sb2 has 5 S (3 at 2.42 to 2.52 and 2 at 3.33 to 3.41 Å) [SbS₃ trigonal pyramid]. S1 has 2 Sb at 2.50 and 2.52 Å (90° apart) and 1 La at 3.18 Å. S2 and S3 have 1 Sb at 2.41 to 2.42 Å and 3 La at 2.95 to 3.08 Å. S4 has 3 Sb (1 at 2.49, 1 at 2.50 and 1 at 3.33 Å, the nearest two 91° apart) and 1 La at 3.32 Å. Br1 and Br4 have 2 La at 3.08 to 3.14 Å (89 to 92° apart). Br2 has 3 La (1 at 3.12, 1 at 3.20 and 1 at 3.32 Å). Br3 has 3 La (1 at 3.09, 1 at 3.15 and 1 at 3.22 Å). The shortest Sb–Sb distance is 3.56 Å and Sb–Br 3.66 Å.", "The strongest bonds, judged by their lengths, form layers, and the shortest contact between those is Sb–S at 3.33 Å.", "Formation energy: −1.528 eV per atom, from double hcp La (space group P6_3/mmc), rhombohedral Sb (space group R-3m), orthorhombic S₈ (space group Fddd) and solid Br₂ (space group Cmce).", "Magnetism: no moments survive from a start with parallel spins.", "Band gap (r²SCAN): 2.51 eV, indirect, from a point near k = (0.5, 0.25, 0) to a point near k = (0.2, 0, −0.51). At their nearest, the two edges' k-points lie 0.30 Å⁻¹ apart. The least direct gap is 2.55 eV, at a point near k = (0.29, 0, −0.57). Here k is in the reciprocal axes of the conventional cell."]}, "run_times": {"this_calculation": ["The learned potential PET-MAD, first guess at the structure, which DFT may not use (48 atoms): 16 s on 4 vCPUs (AMD EPYC).", "VASP, r²SCAN single point (48 atoms, 4 k-points, spin-polarised, light settings): 25 min on 16 vCPUs (Intel Xeon).", "The learned potential PET-OMat, finite-difference Hessian to precondition DFT's relaxation, 2 runs (48 atoms): 13 to 23 s each on 4 vCPUs.", "VASP, r²SCAN relaxation (48 atoms, 4 k-points, 9 steps): 2.4 h on 16 vCPUs (AMD EPYC).", "VASP, r²SCAN relaxation (48 atoms, 24 k-points, 10 steps): 7.0 h on 32 vCPUs (AMD EPYC).", "VASP, r²SCAN single point with band energies, unfinished (48 atoms, 12 k-points): 6.0 h on 16 vCPUs (Intel Xeon).", "VASP, r²SCAN single point with band energies (48 atoms, 24 k-points, bands at 118 k-points): 5.7 h on 32 vCPUs (Intel Xeon).", "Together these used 548 vCPU-hours."]}}